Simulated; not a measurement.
{"formula": "CsCoCl3·2H2O", "space_group": "Pcca", "property": "band gap and magnetic moments under pressure", "method": {"name": "r²SCAN+U (U = 2.3 eV on Co), from cells of slightly less and more volume with the shape and atoms relaxed, at 0 K", "program": "dft", "known_error": "In our tests of r²SCAN on nine mostly stiff crystals without moments, the gap's dE/d ln V was on average 1.0 eV from the measured one and its dE/dP 7 meV per GPa, though a soft crystal's error per GPa can be many times that, and those tests say nothing of a magnet's slopes."}, "notes": ["The remaining notes are on the crystal's structure and ground state.", "In our tests on five chlorides and bromides, the gap in r²SCAN with a U was up to 1.5 eV too narrow.", "r²SCAN+U can choose the wrong magnetic order, or give one to a crystal that really has none."], "caution": "Some of these results are doubtful; see the notes after them.", "structure": {"cell": {"a": 8.841, "b": 7.208, "c": 11.461}, "sites": [["Cs", "4d", 0.25, 0, 0.1476], ["Co", "4c", 0, 0.4779, 0.25], ["O", "8f", 0.0653, 0.3097, 0.8652], ["H", "8f", 0.0201, 0.3162, 0.9429], ["H", "8f", 0.1748, 0.3025, 0.8777], ["Cl", "4e", 0.25, 0.5, 0.1521], ["Cl", "8f", 0.0868, 0.241, 0.389]], "relaxed_in": "r²SCAN+U (U = 2.3 eV on Co)", "starting_structure": "a calculated one from the Materials Cloud three-dimensional crystals database, as copied in the data set Massive Atomic Diversity"}, "values": {"gap_slope_with_pressure_meV_per_GPa": -26.5, "gap_slope_with_log_volume_eV": 0.52, "least_direct_gap_slope_with_log_volume_eV": 0.45, "log_moment_slope_with_log_volume": 0.0, "hydrostatic_bulk_modulus_GPa": 19.6}, "ground_state": {"method": "r²SCAN+U", "program": "dft", "energy_above_hull_meV_per_atom": 0, "band_gap_eV": 3.58, "magnetic_order": "antiferromagnetic"}, "notes_on_the_results": {"notes": ["With 2% less and more volume (steps of 0.02 in ln V), and the shape and atoms relaxed, in the same magnetic order, the pressure changes by +0.41 and −0.37 GPa, which is a bulk modulus of 19.6 GPa. Each 1% of volume changes a by 0.14%, b by 0.54% and c by 0.32%.", "The r²SCAN+U gap changes by −11 meV when squeezed and by +10 meV when stretched, so dE/d ln V is 0.52 eV and dE/dP is −26.5 meV per GPa.", "The least direct gap changes by −9 meV when squeezed and by +9 meV when stretched, so its dE/d ln V is 0.45 eV and its dE/dP is −22.9 meV per GPa.", "The integral of the spin density's size, which is 0.27 μB per atom, changes by +0.01% when squeezed and by −0.01% when stretched, so d ln m/d ln V is 0.00.", "A slope of under 1 eV in the volume is within the method's error, so even its sign is unsure."]}, "run_times": {"this_property": ["r²SCAN+U relaxation in a fixed cell, 6 runs (44 atoms, 72 k-points, spin-polarised): from 84 s (2 steps) to 3.5 min (5 steps) on 16 vCPUs (AMD EPYC), summing to 16 min.", "r²SCAN+U single point with band energies, 3 runs (44 atoms, 72 k-points, spin-polarised): from 74 s (bands at 19 k-points) to 1.9 min (bands at 42 k-points) on 16 vCPUs (AMD EPYC), summing to 4.6 min.", "Together these used 5.4 vCPU-hours."]}}